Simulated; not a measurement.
{"formula": "CaAl2Te4", "space_group": "P4/nbm", "property": "point defect", "of": {"defect": "interstitial Te"}, "method": {"name": "HSE06 supercell at one k-point, with the atoms held where r²SCAN+rVV10 left them after a search in PBEsol, and corrected for its size", "program": "VASP 6.6.1, with our DFT code for the band gap and the permittivities, and pydefect 0.10.1 for the correction"}, "notes": ["Charges from +2 to −2 were calculated, in a supercell of 56 atoms whose images lie 13.2 Å apart. There, at one mean-value k-point, away from Γ, VASP relaxed 15 defect structures with PBEsol, and then, with r²SCAN+rVV10, the best at each charge that the defect held. A relaxation stops, often at its first step in the second functional, once it is predicted to gain under 4 meV more in the first or 8 meV in the second, and that gain is counted. One that runs out of steps may have up to 50 meV left. The size correction (after Kumagai and Oba) uses a static permittivity of 12.2 to 12.9 by axis.", "Each charge's spin was chosen at a k-point that splits degenerate levels, and in PBEsol unless another came close there, so a higher one may be the true one. Only its likeliest places were calculated, so a lower one may have been missed. Only the nearest neighbours are listed, so longer bonds may be left out.", "The remaining notes are on the crystal's structure and ground state.", "The gap in r²SCAN+rVV10 is typically 20 to 30% too narrow, by our tests.", "With spin–orbit coupling a gap in r²SCAN+rVV10 is usually too narrow, so it needn't be nearer the real one than the gap without."], "caution": "Some of these results are doubtful; see the notes after them.", "values": {"host_band_gap_eV": 1.98, "stable_charges": [2, 1, 0, -1], "transition_levels": [{"charges": "+2/+1", "above_valence_band_eV": 1.16, "below_conduction_band_eV": 0.82}, {"charges": "+1/0", "above_valence_band_eV": 1.16, "below_conduction_band_eV": 0.82}, {"charges": "0/-1", "above_valence_band_eV": 1.83, "below_conduction_band_eV": 0.15}]}, "structure": {"origin_choice": 2, "cell": {"a": 8.08, "c": 6.703}, "sites": [["Ca", "2a", 0.25, 0.25, 0], ["Al", "2c", 0.75, 0.25, 0], ["Al", "2d", 0.75, 0.25, 0.5], ["Te", "8m", 0.0725, 0.9275, 0.2474]], "relaxed_in": "r²SCAN+rVV10", "starting_structure": "a calculated one, made by putting other elements into a structure from the Materials Project or the Crystallography Open Database and relaxing it with the learned potential PET-OMat"}, "ground_state": {"method": "r²SCAN+rVV10", "program": "our DFT code", "energy_above_hull_meV_per_atom": 7, "magnetic_order": "none"}, "notes_on_the_results": {"notes": ["VASP then ran HSE06 on five of the defect's structures and on the perfect cell, with the atoms held. Those are the states that were stable in r²SCAN or might become so, and the hybrid hasn't tested any other charge. The valence-band top is the perfect cell's highest level, moved by r²SCAN's step from its k-point to the true top, and the gap of 2.0 eV is HSE06's by our DFT code. These values leave out spin–orbit coupling, which narrows the ground state's gap by 0.12 eV.", "As the Fermi level rises through the gap, the defect's charge goes from +2 to +1, then 0, then −1. (+2/+1) lies 1.16 eV above the valence-band top and 0.82 eV below the conduction-band bottom. (+1/0) lies 1.16 eV above the valence-band top and 0.82 eV below the conduction-band bottom. (0/−1) lies 1.83 eV above the valence-band top and 0.15 eV below the conduction-band bottom.", "Counting from the valence-band top, the study from r²SCAN+rVV10's energies, in the same gap, has (+2/+1) at 1.12 eV; (+1/0) at 1.22 eV; (0/−1) at 1.73 eV.", "At a charge of −1, with one unpaired electron and 69% of the atoms' spin on one Te, it has 2 Ca at 3.03 Å and 8 Te at 3.53 to 3.61 Å. At a charge of 0, it has 2 Al at 2.83 to 3.17 Å, 2 Te at 2.85 to 3.02 Å and 1 Ca at 3.06 Å, and one Te atom has moved 0.9 Å away from it. At a charge of +1, with one unpaired electron and 53% of the atoms' spin on one Te, it has 4 Te at 3.02 to 3.33 Å and 1 Ca at 3.14 Å, and one Ca atom has moved 1.3 Å away from it. At a charge of +2, it has 4 Te at 3.04 Å and 1 Ca at 3.30 Å, and one Ca atom has moved 1.6 Å away from it.", "The charge +1 is stable by only 0.01 eV, which is within this method's error, so it may not be stable at all."], "on_the_method": {"known_error": "This sort of defect wasn't checked systematically, but donors' levels deeper than 0.1 eV were 0.3 eV from measured ones on average, and anion vacancies' 0.5 eV."}}, "run_times": {"this_property": ["Our DFT code, r²SCAN single point, 2 runs (14 atoms): 10 s (24 k-points) and 15 s (96 k-points) on 4 vCPUs (AMD EPYC).", "Our DFT code, r²SCAN single point with band energies (14 atoms, 24 k-points, bands at 53 k-points): 12 s on 16 vCPUs (AMD EPYC).", "Our DFT code, r²SCAN single point with band energies (14 atoms, 24 k-points, bands at 28 k-points): 20 s on 4 vCPUs (AMD EPYC).", "Our DFT code, HSE06 single point with band energies (14 atoms, 36 k-points, bands at 1 k-point): 53 s on 16 vCPUs (AMD EPYC).", "Our DFT code, r²SCAN single point with band energies (14 atoms, 54 k-points, bands at 4 k-points): 14 s on 4 vCPUs (Intel Xeon).", "Our DFT code, r²SCAN DFPT Γ-point phonons, permittivity and Born charges with their ground state (14 atoms, 36 k-points, further k-points of its own for the field's response): 1.8 min on 16 vCPUs (Intel Xeon).", "pydefect, finite-size charge corrections, 17 runs: 2 to 4 s each on 4 vCPUs, summing to 39 s.", "Its runs, timed or not, include those on the perfect crystal, and the semilocal search for the defect's structures."]}}